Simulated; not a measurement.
{"formula": "Bi2Fe4O9", "space_group": "Pbam", "property": "magnetic ground state among collinear orders", "method": {"name": "r²SCAN+U (U = 2.5 eV on Fe)", "program": "dft", "known_error": "On oxides and halides with a U in our tests, it told rightly whether a magnet has a net moment or is an antiferromagnet in 158 of 184, missed measured ordered moments by 0.3 μB on average, and gave an order to 10 of 11 that really have none. Its competing phases and elements may have used one too. Put on one zero, their energies agreed within 0.13 meV per atom in nine of ten, but about one magnetic run in fifty ended in another state."}, "notes": ["The moments are spins alone, and a site's is that within a sphere whose radius is about 0.4 of its atom's shortest bond.", "A label such as Fe2 counts that element's sites, in the structure's order.", "The values with spin–orbit coupling rest on a further run, with no atom moved and the spins started along c. All the others leave it out.", "In our tests on oxides, the gap in r²SCAN with a U missed measured ones by 0.5 eV on average, and was about as often too wide as too narrow."], "caution": "Some of these results are doubtful; see the notes after them.", "structure": {"cell": {"a": 8.036, "b": 8.462, "c": 6.036}, "sites": [["Bi", "4g", 0.1796, 0.3245, 0], ["Fe", "4e", 0, 0, 0.2592], ["Fe", "4h", 0.1474, 0.6637, 0.5], ["O", "2d", 0, 0.5, 0.5], ["O", "4g", 0.1503, 0.0692, 0], ["O", "4h", 0.134, 0.0931, 0.5], ["O", "8i", 0.1304, 0.7938, 0.2415]], "relaxed_in": "r²SCAN+U (U = 2.5 eV on Fe)", "starting_structure": "a calculated one from the Materials Project"}, "values": {"magnetic_order": "antiferromagnetic", "kind_of_order_is_decided_in_this_method": true, "net_moment_μB_per_formula_unit": 0.0, "site_moments_μB": {"Fe2": [3.69, -3.69], "Fe1": [3.95, -3.95], "O3": [0.06, -0.06], "O4": [0.18, -0.18, 0.02, -0.02]}, "with_spin_orbit": {"sizes_of_spin_moments_μB": {"Fe": {"from": 3.68, "to": 3.95}, "O": {"from": 0.0, "to": 0.18}}}, "without_it_on_the_same_k_points": {"sizes_of_spin_moments_μB": {"Fe": {"from": 3.68, "to": 3.95}, "O": {"from": 0.0, "to": 0.18}}}, "list_of_orders": [{"order": "the ground state's order (spins opposed in all of the Fe1–Fe1 pairs at 3.11 Å, half of the Fe1–Fe2 pairs at 3.39 Å, all of the Fe2–Fe2 pairs at 3.70 Å and all at 6.06 Å)", "energy_meV_per_magnetic_atom": -179}, {"order": "spins opposed in all of the Fe1–Fe1 pairs at 3.11 Å, all of the Fe1–Fe2 pairs at 3.39 Å, none of the Fe2–Fe2 pairs at 3.70 Å and all at 6.06 Å", "energy_meV_per_magnetic_atom": -150}, {"order": "spins opposed in none of the Fe1–Fe1 pairs at 3.11 Å, all of the Fe1–Fe2 pairs at 3.39 Å, none of the Fe2–Fe2 pairs at 3.70 Å and none at 6.06 Å", "energy_meV_per_magnetic_atom": -144}, {"order": "parallel spins", "energy_meV_per_magnetic_atom": 0}]}, "measured": ["The measured magnetic order is antiferromagnetic, in a noncollinear pattern, by neutron diffraction (quoted by Beauvois et al., arXiv:1909.09573, 2019).", "A real order can be non-collinear, or repeat over a longer distance than any of the few arrangements that are calculated."], "ground_state": {"method": "r²SCAN+U", "program": "dft", "energy_above_hull_meV_per_atom": 0}, "notes_on_the_results": {"notes": ["By their coarse meshes of k-points, the list's energies can be several meV off.", "The crystal's relaxation began in space group Pnma with 60 atoms in the primitive cell, and ended within 0.03 Å of the higher symmetry of space group Pbam.", "Spins are parallel out to 2.91 Å, and opposed in all of the Fe1–Fe1 pairs at 3.13 Å and in half of the Fe1–Fe2 pairs at 3.41 Å. The pairs that O bridges at over 140° are Fe–O–Fe at 3.65 Å (180°), all opposed.", "This is the lowest state found from 83 collinear starts. The list's distances and energies, per Fe, are from rougher runs with fewer k-points, on the structure relaxed from parallel spins. With the two compared states relaxed and with the full k-points, this state lies 191 meV per Fe below parallel spins. The list leaves out further states, from −142 up.", "In its magnetic order, a distortion shifts atoms by up to 0.01 Å, which is averaged out in the structure that is given. Before that averaging, Fe1 has 6 O at 1.97 to 2.07 Å."]}}